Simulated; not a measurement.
{"formula": "NaZnCrCl6", "space_group": "P-31c", "property": "effective masses", "method": {"name": "r²SCAN+U without spin–orbit coupling or phonons, as the bare bands' conductivity masses, averaged over each edge's carriers at 300 K", "program": "The DFT code and BoltzTraP2 26.3.1"}, "notes": ["A carrier's mass is the harmonic mean over directions.", "The distance to the next band is the least at one k-point, among the states within 0.1 eV of the edge.", "The masses are averaged over magnetic domains.", "The moments are held in their order, which a real crystal may have lost at 300 K. Another order, even of nearly the same energy, can halve or double a heavy mass.", "These masses can depend strongly on the U, and with the same U two codes differed by a quarter in one of our tests. Real carriers in such a crystal may hop as small polarons, which are left out.", "The remaining notes are on the crystal's structure and ground state.", "In our tests on five chlorides and bromides, the gap in r²SCAN with a U was up to 1.5 eV too narrow.", "r²SCAN+U can choose the wrong magnetic order, or give one to a crystal that really has none."], "caution": "Some of these results are doubtful; see the notes after them.", "structure": {"cell": {"a": 6.216, "c": 12.223}, "sites": [["Na", "2b", 0, 0, 0], ["Zn", "2c", "1/3", "2/3", 0.25], ["Cr", "2d", "2/3", "1/3", 0.25], ["Cl", "12i", 0.0114, 0.3676, 0.639]], "relaxed_in": "r²SCAN+U (U = 1 eV on Cr)", "starting_structure": "a calculated one from the Alexandria database"}, "values": {"electron_mass_mₑ": 23, "electron_masses_by_direction_mₑ": {"in the ab plane": 25, "along c": 20}, "electron_density_of_states_mass_mₑ": 15, "effective_density_of_conduction_states_at_300_K_per_cm3": 1.5e+21, "distance_to_the_next_conduction_band_of_its_spin_eV": 0.0, "hole_mass_mₑ": 5.6, "hole_masses_by_direction_mₑ": {"in the ab plane": 6.6, "along c": 4.3}, "hole_density_of_states_mass_mₑ": 5.2, "effective_density_of_valence_states_at_300_K_per_cm3": 3e+20, "distance_to_the_next_valence_band_of_its_spin_eV": 0.0}, "ground_state": {"method": "r²SCAN+U", "program": "dft", "energy_above_hull_meV_per_atom": 21, "magnetic_order": "antiferromagnetic", "kind_of_order_is_decided_in_this_method": false}, "notes_on_the_results": {"notes": ["The magnetic cell is twice as large as the crystal's primitive cell. That folds the bands, so the next band can be the same one, brought from another wavevector.", "The remaining notes are on the crystal's structure and ground state.", "The magnetic order is undecided, since the lowest states are too close to rank with confidence."], "on_the_method": {"known_error": "We have no test on magnets or on bands as narrow as its electrons' and holes', whose masses depend strongly on the functional and the U, and whose real carriers often hop as small polarons."}}, "run_times": {"this_property": ["r²SCAN+U single point with band energies, 9 runs (36 atoms, 54 k-points, spin-polarised): from 30 s (bands at 1 k-point) to 7.1 min (bands at 160 k-points) on 16 vCPUs, summing to 27 min.", "BoltzTraP2, band interpolation and Boltzmann transport (36 atoms, 38 bands, 223 irreducible k-points): 27 s on 4 vCPUs (AMD EPYC).", "Together these used 7.3 vCPU-hours."]}}